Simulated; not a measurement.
{"formula": "In2Sn", "space_group": "R-3m", "property": "optical response and colour of a metal", "method": {"name": "r²SCAN", "program": "dft", "known_error": "In our tests on 21 metals, its reflectance near 633 nm missed the measured one by 4 percentage points in the median, but by 19 to 28 in copper, TiN and AuAl₂, and in an earlier test by 38 in VN."}, "notes": ["The spectrum is that of independent particles, without local fields or spin–orbit coupling. The free electrons' damping isn't calculated, but taken as 0.1 eV. The transitions between bands are smeared by 0.1 eV, and their lifetimes, which would smooth peaks and dips, are left out.", "A reflectance is a flat surface's at normal incidence, and the colour is that of its mirror reflection in daylight. They and ε are means over polarisations. The film is free-standing and has that mean ε, and the sunlight is AM1.5G. The sphere is far smaller than the wavelength, and a value for a range is a mean over photon energy.", "The lowest plasmon is taken as the first energy at which ε₁ rises through zero with an ε₂ under 2, or under 5 if that zero is sharp. The strongest peak of energy loss can lie far higher. Over 8 eV ε₁ often grazes zero, so the plasmon can be many eV wide, and another zero could have counted. Its energy hasn't been tested against measurement.", "The remaining notes are on the crystal's structure and ground state.", "r²SCAN puts grey tin, the reference for Sn, about 0.1 eV per atom too far below white tin, the metal (against the real difference in Mehl et al., arXiv:2010.07168). So a metal's formation energy can be about 0.1 eV too high for each Sn atom, as our fit to measured intermetallics also finds, with a wide scatter. That changes its energy above the hull only where elemental Sn is a competing phase."], "structure": {"cell": {"a": 5.542, "c": 9.165}, "sites": [["In", "6c", 0, 0, 0.3271], ["Sn", "3a", 0, 0, 0]], "relaxed_in": "r²SCAN", "starting_structure": "a calculated one from the Alexandria database"}, "values": {"unscreened_plasma_energy_of_free_electrons_eV": 8.23, "least_unscreened_plasma_energy_over_polarisations_eV": 7.3, "polarisation_of_plasmon_and_onset": "across c", "lowest_plasmon_eV": 12.03, "interband_onset_eV": null, "reflectance_percent": {"450 nm": 87, "550 nm": 86, "633 nm": 84, "650 nm": 83}, "permittivity_at_633_nm": {"ε1": -40, "ε2": 29}, "interband_ε2": {"0.5 eV": 56, "0.75 eV": 70, "1 eV": 91, "1.25 eV": 49, "1.5 eV": 43, "2 eV": 26, "3 eV": 5.5, "5 eV": 1.6}, "plasmonic_quality_−ε1/ε2_at_633_nm": 1.4, "colour_CIELAB": {"L*": 94, "a*": -1, "b*": -1, "C*": 1}, "sunlight_absorbed_by_an_opaque_piece_percent": 16, "daylight_through_a_10_nm_film_percent": 11, "width_of_hyperbolic_range_eV": 0.0, "absorption_of_a_small_sphere_in_water_um2_per_um3": {"400 to 700 nm": 4.6, "700 to 1350 nm": 1.7}, "mean_interband_ε2_from_800_to_2500_nm": 63}, "ground_state": {"method": "r²SCAN", "program": "dft", "energy_above_hull_meV_per_atom": 43, "magnetic_order": "none"}, "notes_on_the_results": {"notes": ["The free electrons' plasma energy is 8.23 eV (8.7 across c and 7.3 along c). The plasmon is given for light polarised across c, where the crystal conducts best. With the transitions between bands, the lowest plasmon lies at 12.03 eV, where that polarisation's ε₁ rises through zero and ε₂, with the free electrons' part, is 0.15.", "Up to 8 eV, the mean ε₂ of the transitions between bands has local peaks of 89 at 1.0 eV and 2.3 at 5.5 eV. For light polarised across c, the ε₂ of the transitions between bands is already over 1 at 0.3 eV, the lowest energy that is looked at, so no onset is given. A clear window, in which it stays under 1 just above the plasmon, is looked for only where the plasmon lies under 5 eV.", "At 633 nm, depending on the polarisation, it reflects 85% across c and 82% along c, a contrast of 3 points.", "The absorption of a small sphere of it in water has no strong, clear peak between 0.5 and 5 eV, but rises to 202 μm² per μm³ by 5 eV. The sphere's plasmon needs ε₁ near −3.5 and a small ε₂.", "From 0.81 eV to 0.97 eV, ε₁ is negative for one polarisation and positive for another. But to count as hyperbolic it has to be larger in size than ε₂ in both, and no such range is 0.05 eV wide. Within that stretch it comes nearest at 0.88 eV, where ε is −85 + 81i across c and 26 + 97i along c.", "The remaining notes are on the crystal's structure and ground state.", "The crystal's relaxation began in space group C2/m with 3 atoms in the primitive cell, and ended within 0.03 Å of the higher symmetry of space group R-3m."]}, "run_times": {"this_property": ["r²SCAN single point with independent-particle optics (3 atoms, 768 k-points, 46 bands, k·p interpolation between the k-points): 61 s on 4 vCPUs (AMD EPYC)."]}}